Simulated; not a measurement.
{"property": "binding of a point defect to a dislocation", "host": "Ge", "host_structure": "diamond-cubic", "dislocation": "90° Shockley partial", "burgers_vector": "1/6⟨112⟩, 2.32 Å long", "line": "⟨110⟩", "glide_plane": "{111}", "form": "glide set, with the single-period reconstruction, which in r²SCAN lies 0.05 eV/Å above the lowest form found", "defect": "Sb in place of Ge", "series": ["Substitutes for Ge, and its vacancy, at the 90° Shockley partial (single period) in Ge, by defect", "Sb in place of Ge at the dislocations of Ge, by dislocation", "Substitutional Sb at the 90° Shockley partial (single period) in diamond-cubic elements, by host"], "definition": "The defect's energy in the perfect crystal less that at its best place found at the core, each over the same cell without it, so that a positive value means attraction. The defect is defined by the atoms added and removed, and may take any shape. The main value has the Fermi level at the middle of each method's own gap, and on each side the charge that HSE06 makes stable there, among those found. The cores' own bands keep their filling.", "cell": "A periodic cell of 576 atoms, 16.1 Å long along the line, has two straight dislocations of opposite sign, joined by a ribbon of intrinsic stacking fault. Each lies 20 Å from the nearest other, and the cell was strained to cancel its mean stress, except along the line. One dislocation takes the defect.", "method": "Plane-wave PAW DFT in our DFT code, at 0 K, with no vibrations or spin–orbit coupling. Every run has a cutoff of 330 eV (the middle of its fade, and below the program's default for many elements), with our DFT code's larger frozen core for Ge, and Gaussian smearing of 0.01 eV. r²SCAN relaxed the structures, at its own lattice. The values in HSE06 and a dielectric-dependent r²SCAN hybrid (5.6% exact exchange, which is 1/ε∞ in r²SCAN) are single points on those. Each supercell's energy follows our DFT code's search for lower electronic states, magnetic ones included. The reference is a perfect supercell of 576 atoms with the same length along the line. Forces are under 0.02 eV/Å, at the k-point (¼, ¼, ¼). Charged cells have Kumagai and Oba's correction, with r²SCAN's static permittivity (a mean of 17.7), and the two cells are aligned by the potential at the atoms farthest from the cores. A charge counts only where our own test finds its carriers bound to the defect, and not spread through the cell or along a core. A carrier that only a hybrid's own relaxation would trap is missed.", "search": "At the core the learned potential PET-MAD made 66 relaxations, from unlike sites and from random leaps. At each charge of the main search another learned potential relaxed 46 starts. DFT relaxed 18 structures: the lowest of those and some sites picked for their strain or bonding, and at other charges its own lowest and some with a bond opened. The perfect crystal was searched likewise, with 3 in DFT.", "known_errors": "This kind of calculation missed its small check against measurements. In Si, r²SCAN binds neutral O 44% and neutral B 90% more strongly than measured, and neutral Au 53% more weakly, though measurements average over sites. A weaker check of sites, mostly against images of nitride alloys, passed with 9 of 10: in eight cases in GaN, AlN and diamond (four from one experiment) r²SCAN puts the solute on the observed side of the core, as its size alone would, and in GaN it picks the dislocation that gathers more Al, but not the one that gathers more Mg. Binding energies in other hosts, and the charge levels, are unchecked. In 15 repeats, a cell with 1.8 times the atoms changed r²SCAN's binding by 0.025 eV (3%) on average, and by up to 0.08 eV (20%) for a charged dopant in GaAs. In 5, a longer line changed it by 0.016 eV (1%) on average. In 29 random cases, two searches from different seeds, one twice as wide and neither with exchanges of atoms, gave main values within 0.05 eV in 25. For a vacancy and an interstitial in SiC they differed by 0.6 and 0.7 eV (19 and 66%). In 6 cases the energy at some charge differed by over 0.1 eV, so the other charges and the levels are less sure. On 67 bindings in 14 semiconductors, r²SCAN in VASP differed by 0.024 eV (2%) on average, and at most by 0.18 eV (43%), for Cu in InP. That leaves out five in which VASP ended in another spin state, and those in which it gave no value. In 58 tests of r²SCAN, PBEsol and RPBE on small cells, these settings gave forces within 0.5% of those at 600 eV with the default cores.", "doubts": ["Some of these results are doubtful; see the notes after them."], "charge": {"at_the_core": -1, "in_the_perfect_crystal": 1}, "binding_energy_eV": {"r²SCAN": 0.4, "HSE06": 0.33, "dielectric-dependent r²SCAN hybrid": 0.36}, "agreement": "All find attraction. They span 0.07 eV, or 19% of their mean size.", "by_charge": {"+1": {"r²SCAN at the core": "4 Ge at 2.65–2.74 Å, 0.0 μB", "r²SCAN in the perfect crystal": "4 Ge at 2.63–2.64 Å, 0.0 μB", "binding_eV": {"r²SCAN": 0.22, "HSE06": 0.19}}, "0": {"r²SCAN at the core": "4 Ge at 2.61–2.82 Å, 1.0 μB", "r²SCAN in the perfect crystal": "leaves electrons in a band"}, "−1": {"r²SCAN at the core": "4 Ge at 2.62–2.88 Å, 0.0 μB", "r²SCAN in the perfect crystal": "leaves electrons in a band"}, "−3": {"r²SCAN at the core": "leaves electrons in a band", "r²SCAN in the perfect crystal": "not calculated"}}, "charge_levels": {"about": "Transitions between the charges that count, in eV above the perfect crystal's valence edge, so with no shallow, hydrogen-like ones. HSE06 has only the charges that r²SCAN makes stable in or near its gap, at the core or in the crystal. The core's are given only within the window in which the clean core stays neutral, as judged by the clean array's bands and by opening a bond to trap two carriers.", "r²SCAN": {"crystal's_gap": 0.34, "in_the_perfect_crystal": "none found", "window": [0.02, 0.25], "at_the_core": {"0/−1": 0.12}, "binding_eV_with_the_Fermi_level_at_the_window's_ends": [0.22, 0.56]}, "HSE06": {"crystal's_gap": 0.77, "in_the_perfect_crystal": "none found", "window": [0.04, 0.61], "at_the_core": {"+1/0": 0.28, "0/−1": 0.35}, "binding_eV_with_the_Fermi_level_at_the_window's_ends": [0.19, 0.78]}}, "by_place": {"about": "r²SCAN's binding at each unlike place that it relaxed, with the charge +1 there and in the perfect crystal.", "columns": ["x from the core's middle (Å)", "y", "the clean site's volume (% over the crystal's)", "nearest atoms", "binding (eV)"], "rows": [[0.7, 3.4, 7.0, "4 Ge at 2.65–2.74 Å", 0.22], [1.4, -0.7, -0.6, "4 Ge at 2.60–2.75 Å", 0.2], [-1.0, -0.7, 0.8, "4 Ge at 2.60–2.75 Å", 0.19], [-1.7, 2.7, 6.2, "4 Ge at 2.65–2.74 Å", 0.18], [-2.1, 0.2, 1.7, "4 Ge at 2.60–2.71 Å", 0.14], [10.1, 9.4, 0.1, "4 Ge at 2.63–2.64 Å", 0.0, "between the dislocations"], [-0.4, -4.0, -6.1, "4 Ge at 2.58–2.63 Å", -0.07]]}, "structures_in_r²SCAN": {"about": "Of the main states. Atoms are given in Å from the guest, with z along the line, and at the core y normal to {111}. The crystal's nearest neighbours are 2.46 Å apart. A Löwdin charge depends on its basis, and suits only a comparison of the two places.", "clean_core": {"period_ang": 4.02, "in_8.03_ang_of_line": {"rings_of_3_4_5_or_7_atoms": {"5": 2, "7": 6}, "atoms_without_their_four_usual_neighbours": {}}, "shortest_and_longest_bonds_ang": {"Ge–Ge": [2.4, 2.56]}, "least_and_greatest_bond_angle_deg": [96, 134]}, "at_the_core": {"ang_from_the_core's_middle": 1.1, "side": "the extra half-plane's (compressed)", "clean_site's_Voronoi_volume_percent_over_the_crystal's": 0.8, "clean_site's_neighbours": {"Ge": 4}, "electron's_potential_energy_at_the_clean_site_over_the_far_atoms'_eV": 0.04, "nearest_atoms": "4 Ge at 2.62–2.88 Å", "ang_off_its_site": 0.37, "host_atoms_that_moved_over_0.3_bonds": 0, "Lowdin_charge_e": 0.28, "moment_added_to_the_cell_muB": 0.0, "charge_correction_eV": 0.04, "atoms": ["Sb 0.00 0.00 0.00", "Ge -0.55 -2.57 0.09", "Ge -1.19 0.87 -2.17", "Ge -1.44 0.91 2.04", "Ge 2.38 -0.05 -1.63", "Ge 2.22 -0.06 2.49", "Ge 3.40 0.84 0.43", "Ge -0.11 -0.08 3.79", "Ge 0.55 -3.35 -1.93", "Ge -0.80 3.32 -1.92", "Ge 0.51 -3.40 2.12", "Ge -0.85 3.33 2.13", "Ge -3.58 0.13 -2.00", "Ge 2.79 -2.45 -1.78", "Ge 0.04 -0.08 -4.18", "Ge -3.74 0.12 2.04", "Ge 2.73 -2.46 2.25", "Ge -2.87 -3.20 0.08", "Ge 2.94 3.28 0.23"]}, "in_the_perfect_crystal": {"nearest_atoms": "4 Ge at 2.63–2.64 Å", "ang_off_its_site": 0.0, "host_atoms_that_moved_over_0.3_bonds": 0, "Lowdin_charge_e": 0.37, "moment_added_to_the_cell_muB": 0.0, "charge_correction_eV": 0.04, "atoms": ["Sb 0.00 0.00 0.00", "Ge 1.25 -0.88 -2.15", "Ge 1.25 -0.88 2.15", "Ge 0.00 2.64 0.00", "Ge -2.49 -0.88 0.00", "Ge -0.01 0.01 4.06", "Ge -0.01 0.01 -4.06", "Ge -2.33 -3.33 0.00", "Ge -3.51 0.01 2.04", "Ge -3.51 0.01 -2.04", "Ge -1.18 3.31 2.04", "Ge 1.17 -3.33 2.02", "Ge 1.17 -3.33 -2.02", "Ge 2.36 3.31 0.00", "Ge 3.53 0.01 2.02", "Ge 3.53 0.01 -2.02", "Ge -1.18 3.31 -2.04"]}}, "notes_on_the_results": {"doubts": ["Our DFT code warned of gap_may_close in HSE06 and the dielectric-dependent r²SCAN hybrid."]}, "run_times": ["r²SCAN relaxation of the host alone in the dipole's cell, with a search for lower electronic states, in our DFT code (576 atoms): 386 s on 32 vCPUs (AMD EPYC).", "a search of a defect's sites and shapes, with the learned potential PET-MAD, 2 runs (576 atoms): 137 to 216 s each on 16 vCPUs (AMD EPYC, Intel Xeon).", "r²SCAN relaxation of the defect in the dipole's cell, with a search for lower electronic states, in our DFT code, 18 runs (576 atoms): 29 to 55 s each on one H100.", "relaxations with a learned potential, and not DFT, 7 runs (576 atoms): 4 to 10 s each on one shared H100.", "HSE06 single point of the defect in the dipole's cell, with a search for lower electronic states, in our DFT code, 3 runs (576 atoms): 51 to 56 s each on one H100.", "HSE06 single point of the host alone in the dipole's cell, with a search for lower electronic states, in our DFT code (576 atoms): 48 s on one H200.", "r²SCAN relaxation of carriers that the clean core traps, in the dipole's cell, with a search for lower electronic states, in our DFT code, 2 runs (576 atoms): 402 to 1,248 s each on 32 vCPUs (AMD EPYC).", "dielectric-dependent r²SCAN hybrid single point of the defect in the dipole's cell, with a search for lower electronic states, in our DFT code (576 atoms): 66 s on one H100.", "dielectric-dependent r²SCAN hybrid single point of the host alone in the dipole's cell, with a search for lower electronic states, in our DFT code (576 atoms): 57 s on one H200.", "r²SCAN relaxation of the host alone in the perfect supercell, with a search for lower electronic states, in our DFT code (576 atoms): 359 s on 32 vCPUs (AMD EPYC).", "r²SCAN relaxation of the defect in the perfect supercell, with a search for lower electronic states, in our DFT code, 3 runs (576 atoms): 358 to 861 s each on 32 vCPUs (AMD EPYC).", "HSE06 single point of the defect in the perfect supercell, with a search for lower electronic states, in our DFT code (576 atoms): 46 s on one H200.", "HSE06 single point of the host alone in the perfect supercell, with a search for lower electronic states, in our DFT code (576 atoms): 46 s on one H200.", "dielectric-dependent r²SCAN hybrid single point of the defect in the perfect supercell, with a search for lower electronic states, in our DFT code (576 atoms): 62 s on one H200.", "dielectric-dependent r²SCAN hybrid single point of the host alone in the perfect supercell, with a search for lower electronic states, in our DFT code (576 atoms): 62 s on one H200."]}